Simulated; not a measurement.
{"formula": "K2CoV2O7", "space_group": "P-42_1m", "property": "electric field gradients and quadrupole couplings", "method": {"name": "r²SCAN+U (U = 2.3 eV on Co and 1 eV on V)", "program": "dft", "known_error": "In our tests on 74 crystals, none a known magnet or with a U, 83 quadrupole couplings lay typically 10% from the measured ones, but small ones can be far off, and in four salts with nearly degenerate d orbitals Fe's Mössbauer splittings were mostly 1.6 to 3 times too large."}, "notes": ["The gradients are for atoms at rest. Vzz is the tensor's principal value of largest size. A coupling is the size of eQVzz/h, for the isotope's tabulated quadrupole moment Q (Stone, IAEA, INDC(NDS)-0833, 2021). A site's number counts its element's sites in the structure's order.", "The gradients are those of the magnetic state, whose order, uneven filling of the orbitals or slight distortion can give a site a gradient or an asymmetry that the structure's symmetry forbids. Where it makes a site's atoms differ, the largest is given. An NQR line leaves out the hyperfine field of that order, which would split it.", "The remaining notes are on the crystal's structure and ground state.", "In our tests on oxides, the gap in r²SCAN with a U missed measured ones by 0.5 eV on average, and was about as often too wide as too narrow.", "r²SCAN+U can choose the wrong magnetic order, or give one to a crystal that really has none."], "caution": "The crystal's structure or ground state is in some doubt; see the notes after the results.", "values": {"sites": {"K": {"Vzz_1e21_V_per_m2": -1.12, "asymmetry": 0.32, "isotope": "39K", "quadrupole_coupling_size_MHz": 1.63, "highest_NQR_line_MHz": 0.829}, "Co": {"Vzz_1e21_V_per_m2": 5.47, "asymmetry": 0.0, "isotope": "59Co", "quadrupole_coupling_size_MHz": 55.5, "highest_NQR_line_MHz": 11.9}, "V": {"Vzz_1e21_V_per_m2": 3.42, "asymmetry": 0.61, "Vzz_axis": "towards a neighbouring O", "isotope": "51V", "quadrupole_coupling_size_MHz": 4.3, "highest_NQR_line_MHz": 0.885}, "O1": {"Vzz_1e21_V_per_m2": 3.93, "asymmetry": 0.01, "isotope": "17O", "quadrupole_coupling_size_MHz": 2.43, "highest_NQR_line_MHz": 0.73}, "O2": {"Vzz_1e21_V_per_m2": 1.61, "asymmetry": 0.58, "isotope": "17O", "quadrupole_coupling_size_MHz": 0.998, "highest_NQR_line_MHz": 0.283}, "O3": {"Vzz_1e21_V_per_m2": 2.44, "asymmetry": 0.77, "isotope": "17O", "quadrupole_coupling_size_MHz": 1.51, "highest_NQR_line_MHz": 0.414}}}, "structure": {"cell": {"a": 8.454, "c": 5.577}, "sites": [["K", "4e", 0.1606, 0.6606, 0.4907], ["Co", "2a", 0, 0, 0], ["V", "4e", 0.3576, 0.8576, 0.0513], ["O", "2c", 0, 0.5, 0.8432], ["O", "4e", 0.3545, 0.8545, 0.756], ["O", "8f", 0.089, 0.1796, 0.8276]], "relaxed_in": "r²SCAN+U (U = 2.3 eV on Co and 1 eV on V)", "starting_structure": "a calculated one from the Materials Project"}, "ground_state": {"method": "r²SCAN+U", "program": "dft", "energy_above_hull_meV_per_atom": 0, "magnetic_order": "ferromagnetic", "kind_of_order_is_decided_in_this_method": false}, "notes_on_the_results": {"notes": ["By Löwdin's projections, V's d orbitals hold 3.28 electrons, and dxy + dx²−y² − (dxz + dyz)/2 − dz² is +0.14, with z along the axis of Vzz. These counts move charge from anions to cations, so they compare only between sites with like neighbours, and to about 0.03 electron. A positive imbalance makes Vzz more positive, but uneven p orbitals, which aren't counted, often outweigh it.", "The remaining notes are on the crystal's structure and ground state.", "The magnetic order is undecided, since the lowest states are too close to rank with confidence.", "The electrons with a U may settle in several states, and this is the lowest that a search found in this cell."]}, "run_times": {"this_property": ["r²SCAN+U single point with electric field gradients (24 atoms, 128 k-points, spin-polarised): 38 s on 16 vCPUs (AMD EPYC).", "r²SCAN+U single point (24 atoms, 128 k-points, spin-polarised): 40 s on 16 vCPUs (AMD EPYC).", "Together these used 21 vCPU-minutes."]}}